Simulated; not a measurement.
{"formula": "Hf3GeAs2", "space_group": "Immm", "property": "relaxed structure and formation energy", "method": {"name": "r²SCAN", "program": "dft", "known_error": "On compounds other than oxides and halides in our tests, it missed measured formation enthalpies by 0.06 eV per atom and volumes by 1.6% on average. Its competing phases and elements may have used any of our builds. Put on one zero, their energies agreed within 0.13 meV per atom in nine of ten, but about one magnetic run in fifty ended in another state."}, "notes": ["A learned potential took the relaxation's first steps, and DFT finished it. No distortion of lower symmetry was looked for, except any that an order of spins or orbitals brings, so the crystal may be unstable against one.", "The values with spin–orbit coupling rest on a further run, with no atom moved. All the others leave it out.", "The hull is built from a list of measured and predicted phases of these elements, in the same method. Most of those were relaxed by a learned potential and then loosely by DFT, which in a few left the potential's cell as it was.", "In our tests the cohesive energies of 22 transition metals missed by 0.4 eV per atom on average, and a compound carries its elements' errors in proportion.", "The states at the Fermi level are averaged over about 0.1 eV.", "A label such as Hf1 counts that element's sites, in the structure's order.", "The formation energy is relative to hcp Hf, diamond Ge and black As (not its usual form).", "Our list of phases has no other structure of this formula, so none was compared."], "values": {"formation_energy_eV_per_atom": -0.963, "energy_above_hull_meV_per_atom": 46, "cohesive_energy_eV_per_atom": 5.75, "band_gap_eV": 0.0, "states_at_fermi_level_per_eV_per_atom": 0.4, "unenhanced_sommerfeld_coefficient_mJ_per_K2_per_mol_of_atoms": 0.94, "density_g_per_cm3": 10.62, "volume_Å3_per_atom": 19.75, "magnetic_order": "none", "formation_energy_with_spin_orbit_eV_per_atom": -0.96, "band_gap_with_spin_orbit_eV": 0.0, "states_at_fermi_level_with_spin_orbit_per_eV_per_atom": 0.4, "dimensions_of_bonding": 3, "is_polar": false, "nearest_neighbours_Å": {"Hf–Ge": 2.68, "Hf–As": 2.7}, "neighbours": {"Hf1": "2 Ge at 2.70 Å and 4 As at 2.71 Å", "Hf2": "2 Ge at 2.68 Å and 4 As (2 at 2.70 and 2 at 2.73 Å) [HfAs₄, with angles of 89 and 178°]", "Ge": "6 Hf (4 at 2.68 and 2 at 2.70 Å) [octahedron]", "As": "6 Hf (2 at 2.70, 2 at 2.71 and 2 at 2.73 Å) [AsHf₆ octahedron]"}, "shortest_distances_of_other_pairs_Å": {"Hf–Hf": 3.75, "Ge–Ge": 3.82}, "lowest_mixture_of_other_formulas": [{"formula": "Hf4GeAs3", "space_group": "P-3m1", "share_of_atoms": 0.889, "formation_energy_eV_per_atom": -1.048, "structure_is_by_analogy": true}, {"formula": "Hf5Ge4", "space_group": "Pnma", "share_of_atoms": 0.083, "formation_energy_eV_per_atom": -0.763, "structure_is_from": "the Materials Project"}, {"formula": "HfGe2", "space_group": "Cmcm", "share_of_atoms": 0.028, "formation_energy_eV_per_atom": -0.479, "structure_is_from": "the Materials Project"}], "energy_above_that_mixture_meV_per_atom": 46}, "structure": {"cell": {"a": 3.822, "b": 5.4, "c": 11.48}, "sites": [["Hf", "2a", 0, 0, 0], ["Hf", "4i", 0, 0, 0.3368], ["Ge", "2d", 0.5, 0, 0.5], ["As", "4j", 0.5, 0, 0.1675]], "relaxed_in": "r²SCAN", "before_relaxation": {"source": "a calculated one from the Alexandria database", "space_group": "Immm", "cell": {"a": 3.823, "b": 5.431, "c": 11.534}, "sites": [["Hf", "2a", 0, 0, 0], ["Hf", "4i", 0, 0, 0.3351], ["Ge", "2d", 0.5, 0, 0.5], ["As", "4j", 0.5, 0, 0.1672]]}}, "notes_on_the_results": {"notes": ["Through its 4 As, Hf1 shares edges with 4 Hf, and corners with 12 Hf (Hf–As–Hf 89 to 180°). Through its 4 As, Hf2 shares edges with 5 Hf, and corners with 10 Hf (Hf–As–Hf 89 to 180°). That count leaves out Ge.", "No lower state came from starting with parallel spins."]}, "run_times": {"relaxation_and_ground_state": ["The learned potential PET-MAD, first guess at the structure, which DFT may not use (6 atoms): 14 s on 4 vCPUs (AMD EPYC).", "r²SCAN single point, 5 runs (6 atoms): from 8 s (243 k-points, light settings) to 18 s (960 k-points) on 4 vCPUs (AMD EPYC), summing to 64 s.", "r²SCAN relaxation (6 atoms, 320 k-points, 5 steps): 17 s on 4 vCPUs (AMD EPYC).", "r²SCAN relaxation (6 atoms, 960 k-points, 4 steps): 13 s on 16 vCPUs (AMD EPYC).", "r²SCAN single point with band energies (6 atoms, 432 k-points, bands at 307 k-points): 12 s on 16 vCPUs (AMD EPYC).", "r²SCAN single point with density of states (6 atoms, 144 k-points, 1,152-point k-mesh for the density of states): 19 s on 4 vCPUs (AMD EPYC).", "r²SCAN+SOC single point with density of states (6 atoms, 144 k-points, 1,152-point k-mesh for the density of states): 20 s on 16 vCPUs (AMD EPYC).", "Together these used 20 vCPU-minutes."]}}